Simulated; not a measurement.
{"formula": "YIrSi3", "space_group": "I4mm", "property": "surface energy and work function", "of": {"face": "(0 0 1)", "terminations": ["Y, with Si at 0.81 Å beneath it as cut", "Ir, with 2 Si at 1.10 Å beneath it as cut"]}, "method": {"name": "r²SCAN on a slab", "program": "dft", "known_error": "In our r²SCAN tests, work functions were 0.2 eV too low on average and up to 0.7 (37 faces of 16 crystals), and five elements' mean surface energies within 21% of measurement; compounds' are untested."}, "notes": ["The surface stress is rough: in our test on one face of a metal, it went from 0.8 to 1.9 N/m with the mesh and the thickness.", "The cut breaks 23.0 Y–Ir (3.32 Å), 23.0 Y–Si (3.34 Å) and 5.7 Ir–Si (2.32 Å) bonds per nm², for the two new faces together.", "The slab's two sides differ, so its energy and stress are their means, and any pair of numbers is in the order of the terminations.", "The slab is bare and stoichiometric. A learned potential (PET-OMat) chose its cut and starting positions, from which r²SCAN relaxed it, with its middle held. A reconstruction may have been missed, and no other thickness was tried.", "The values leave out spin–orbit coupling."], "structure": {"cell": {"a": 4.173, "c": 9.785}, "sites": [["Y", "2a", 0, 0, 0], ["Ir", "2a", 0, 0, 0.3452], ["Si", "2a", 0, 0, 0.5826], ["Si", "4b", 0, 0.5, 0.2329]], "relaxed_in": "r²SCAN", "starting_structure": "a calculated one from the Materials Project", "slab": {"atoms": 15, "thickness_A": 14.7, "surface_cell": {"a": 4.17, "b": 4.17, "gamma": 90.0}}}, "values": {"mean_surface_energy_J_per_m2": 2.0, "work_function_eV": [2.77, 4.6], "mean_tensile_surface_stress_averaged_over_directions_N_per_m": 0.4, "outer_atoms_move_out_from_slab_middle_A": [{"Y": -0.24}, {"Ir": -0.1}]}, "ground_state": {"method": "r²SCAN", "program": "dft", "energy_above_hull_meV_per_atom": 5, "magnetic_order": "none"}, "notes_on_the_results": {"notes": ["Another cut of this face gives 1.93 J/m², as the mean of its two sides."]}, "run_times": {"this_property": ["The learned potential PET-OMat, first guess at the structure, which DFT may not use (5 atoms): 8 s on 4 vCPUs (Intel Xeon).", "The learned potential PET-OMat, screening and relaxations of candidate slabs, 3 runs (at most 112 atoms): from 30 s (1 face) to 4.1 min (12 faces) on 16 vCPUs (AMD EPYC), summing to 5.3 min.", "r²SCAN relaxation in a fixed cell, 5 runs (cell with vacuum): from 9 s (15 atoms, 81 k-points, 4 steps) to 93 s (40 atoms, 35 k-points, 5 steps) on 16 vCPUs (AMD EPYC), summing to 4.4 min.", "r²SCAN single point, 7 runs: from 21 s (5 atoms, 2,496 k-points) to 1.8 min (40 atoms, 70 k-points, cell with vacuum) on 16 vCPUs (AMD EPYC), summing to 6.5 min.", "r²SCAN single point, 3 runs: from 21 s (15 atoms, 169 k-points, cell with vacuum) to 39 s (5 atoms, 2,873 k-points) on 4 vCPUs (AMD EPYC), summing to 94 s.", "Together these used 4.4 vCPU-hours.", "These runs were for 5 cuts of its faces together."]}}